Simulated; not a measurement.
{"formula": "BaCu2SiS4", "space_group": "I222", "property": "Bader charges", "method": {"name": "r²SCAN, with Bader's analysis of the density", "program": "our DFT code", "known_error": "In our tests on over 100 crystals, our DFT code's and VASP's mean charges of an element differed by 0.01 e in the median, and by about 0.3 e at most, in perchlorates, where our DFT code's match a calculation with all the electrons."}, "notes": ["A Bader charge is not an oxidation state: in a salt it's usually smaller, and in an alloy it also counts how the atoms share the space.", "Our own script averages the atoms' charges, and gives any maximum of the density on a bond between two like atoms of a non-metal or metalloid to those atoms.", "The remaining notes are on the crystal's structure and ground state.", "r²SCAN puts Cu's and Ag's filled d levels too high, so such a compound's gap is typically 0.6 to 1.1 eV too narrow, and can close."], "structure": {"cell": {"a": 6.107, "b": 7.279, "c": 8.046}, "sites": [["Ba", "2a", 0, 0, 0], ["Cu", "4j", 0, 0.5, 0.1627], ["Si", "2c", 0, 0, 0.5], ["S", "8k", 0.2029, 0.1678, 0.6554]], "relaxed_in": "r²SCAN", "starting_structure": "a calculated one, made by putting other elements into a structure from the Materials Project or the Crystallography Open Database and relaxing it with the learned potential PET-OMat"}, "values": {"mean_charges_e": {"Ba": 1.54, "Cu": 0.43, "Si": 2.67, "S": -1.27}, "mean_basin_volumes_Å3": {"Ba": 26.9, "Cu": 16.3, "Si": 5.8, "S": 28.3}}, "ground_state": {"method": "r²SCAN", "program": "our DFT code", "energy_above_hull_meV_per_atom": 39, "magnetic_order": "none"}, "run_times": {"this_property": ["Our DFT code, r²SCAN single point with Bader charges (8 atoms, 6×6×6 k-mesh): 18 s on 4 vCPUs (AMD EPYC)."]}}